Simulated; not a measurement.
{"formula": "AgGaS2", "space_group": "I-42d", "property": "sound speeds, the Debye temperature, and rough estimates of the thermal conductivity", "method": {"name": "Christoffel's equation for sound, starting from the crystal as relaxed in MS2", "program": "VASP 6.6.1", "run_in": "MS2", "by_quantity": ["Debye temperature, longitudinal speed of sound, transverse speed of sound: MS2, from the elastic constants"], "in_general": "The elastic constants, from strained cells in the ground state's own method, give the speeds and the Debye temperature. Cahill's model gives the conductivity of a glass, and Slack's formula a rough one for the crystal, with no scattering calculated and the anharmonicity guessed from Poisson's ratio. In our test on 51 measured crystals, with r²SCAN's elastic constants, Slack's was typically off by a factor of 2.6, either way. The ground state's own program gives the stresses. Our own scripts fit the elastic constants to them, and apply the published formulas."}, "structure": {"cell": {"a": 5.753, "c": 10.404}, "sites": [["Ag", "4a", 0, 0, 0], ["Ga", "4b", 0, 0, 0.5], ["S", "8d", 0.2887, 0.25, 0.125]], "relaxed_in": "MS2", "starting_structure": "a measured one from the Crystallography Open Database"}, "values": {"longitudinal_sound_speed_of_a_polycrystal_in_km/s": 4.4, "shear_sound_speed_of_a_polycrystal_in_km/s": 1.92, "Debye_mean_of_the_sound_speeds_in_km/s": 2.14, "highest_sound_speed_in_any_direction_in_km/s": 4.77, "lowest_sound_speed_in_any_direction_in_km/s": 1.6, "acoustic_impedance_of_a_polycrystal_in_MRayl": 20.5, "Debye_temperature_from_the_elastic_constants_in_K": 229, "least_lattice_thermal_conductivity_at_300_K_by_Cahill's_model_in_W/(m_K)": 0.56, "lattice_thermal_conductivity_at_300_K_by_Slack's_formula_in_W/(m_K)": 0.8}, "notes_on_the_results": {"notes": ["Sound, from the elastic constants by VASP's MS2: in a polycrystal 4.40 km/s lengthwise and 1.92 in shear, from a bulk modulus of 67.2 GPa, a shear modulus of 17.2 GPa and a density of 4.66 g/cm³. Its acoustic impedance is 20.5 MRayl.", "The three waves' speeds in km/s are 4.34, 2.62 and 1.91 along a; 4.07, 1.91 and 1.91 along c. Over all directions they range from 1.60 to 4.77.", "Debye temperature: 229 K, from a mean speed of 2.14 km/s, which is over the single crystal's directions and weights the slowest waves most.", "Cahill's model gives 0.56 W/(m K) at 300 K for the conductivity that its lattice would have as a glass, which is roughly the least that it could have.", "Slack's formula gives 0.84 W/(m K) at 300 K, for 8 atoms in the primitive cell and a Grüneisen parameter of 2.43, which is only guessed from Poisson's ratio, 0.38. No scattering of phonons was calculated."]}, "run_times": {"this_calculation": ["The learned potential PET-OMat, finite-difference Hessian to precondition DFT's relaxation, 5 runs (8 atoms): 9 to 10 s each on 4 vCPUs (Intel Xeon), summing to 49 s.", "VASP, MS2 relaxation in a fixed cell for the elastic constants, 5 runs (8 atoms, 5×5×5 k-mesh): from 2.4 min (2 steps) to 50 min (15 steps) on 16 vCPUs, summing to 82 min.", "Together these used 22 vCPU-hours."]}}